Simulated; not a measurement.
{"conductor": "Cu (fcc)", "boundary": "Σ11 (113)[1-10] symmetric tilt boundary", "disorientation_deg": 50.5, "guest": "Ru", "series": ["The resistance that guests add to the Σ11 (113)[1-10] symmetric tilt boundary of Cu (fcc)", "The resistance that Ru adds to conductors' grain boundaries"], "method": "Landauer transmission at zero bias between two semi-infinite perfect crystals, from plane-wave PAW DFT in our DFT code, in r²SCAN, PBEsol and LAK (the meta-GGA of Lebeda, Aschebrock and Kümmel), all on one structure. The junction's potential comes from a slab of 90 atoms, with about 15 Å or more of each crystal, k-points that span 38 Å or more, a Gaussian smearing of 0.1 eV and no search for lower electronic states. Each crystal's potential comes from a bulk run of its own. The plane waves fade out smoothly around 450 eV in r²SCAN, 360 eV in PBEsol and 570 eV in LAK. The conductance per area, G, is averaged over the electrons' energies at 300 K, with the atoms at rest, and is summed over 750 inequivalent k-points in r²SCAN, which the program refined. With G₁ and G₂ the perfect crystals' ballistic conductances, the specific resistance is 1/G − (1/G₁ + 1/G₂)/2, a formula that takes the arriving electrons' directions to be randomised. 1 fΩ m² is 10⁻¹⁵ Ω m². Those sizes and methods are of the cell with 4.72 guests per nm². The clean boundary has the same cutoffs, in its own repeat.", "structure_found_by": "The clean boundary is flat, ordered and at 0 K. 2,376 trials on interatomic potentials, ranked by the learned potential PET-MAD, proposed its forms. r²SCAN relaxed the best in a periodic bicrystal, whose boundaries are about 12 Å apart, and this is the lowest that ended soundly, or the simplest that ties with it. It was then set between two perfect crystals at r²SCAN's lattice, which were held at the offset of that bicrystal's grains, and r²SCAN relaxed the 18 Å between them again, in a slab with about 7 Å or more of each. At 1.18 guests per nm², a learned potential proposed the guest's sites, r²SCAN relaxed 4 of them, and the lowest sound one was taken. Each denser cell starts from that site in a smaller repeat, with no new search, so it needn't be the lowest form at its coverage, and whether it would form wasn't calculated. Every cell was relaxed as a bicrystal with guests at one of its two boundaries, whose grains could part and slide, and then between perfect crystals as the clean one was. The guests are an ordered array, and not a random one. The dilute guest had no moment over 0.1 μB, so no cell has spin.", "tests": "On 15 ordered grain boundaries in 11 conductors, 25 Å of each crystal in the slab changed the resistance by at most 0.5%. Relaxing a region about 10 Å thicker around each of those boundaries changed its resistance by at most 2%. As a second code, SIESTA with TBtrans repeated 200 of our smaller ordered boundaries in PBEsol, on the same structures and by the same formula. Of those, 95 had a guest, and 183 were drawn at random. It gave no result on 2 more. Our DFT code's whole resistance differed from SIESTA's by a median 1.3%, and by at most 20%. In seven null tests, in which the guest was the host's own atom in a shaken supercell, the resistance came within 1.5% of the clean boundary's, and our margin for a real change is twice that. Without the refined run, what the guests add in the main method moved by a median 0.2% of the clean boundary's resistance, and by at most 3%, in 51 cells of 19 cases. A null test at copper's coherent twin was then 3.6% off, so without that run the margin is 7% at a boundary that reflects under a tenth.", "lab_check": "We found no usable measurement of what a known amount of an impurity adds to a boundary's resistance. On elemental metals' clean boundaries this method missed its lab check, as in earlier studies, since real polycrystals resisted up to several times as much.", "the_dilute_site": {"about": "In r²SCAN, PBEsol and RPBE, on r²SCAN's structures, scaled to each method's lattice, at a fixed length and at 0 K. A negative energy favours the boundary over the guest's lowest site in the bulk. In 20 tests, twice the area moved such an energy by about 0.04 eV on average (3 to 6% of the mean size), and by 0.2 eV at most. The lab check above isn't of these energies.", "sort": "in place of Cu", "distance_from_the_boundary's_plane_A": 0.0, "segregation_energy_eV": {"r²SCAN": 0.0, "PBEsol": -0.01, "RPBE": 0.03}}, "by_coverage": [{"guests_per_nm2": 1.18, "guests'_spacing_along_their_rows_and_between_those_A": [9.8, 8.7], "doubts": ["Some of these results are doubtful; see the notes after them."], "results": {"r²SCAN": {"specific_resistance_fOhm_m2": 0.23, "conductance_per_fOhm_m2": 0.8995, "perfect_crystal's_ballistic_conductance_per_fOhm_m2": 1.13, "percent_of_channels_reflected": 20.7, "program's_estimate_of_the_k_sum's_error_in_the_conductance_percent": 0.4}, "PBEsol": {"specific_resistance_fOhm_m2": 0.232, "conductance_per_fOhm_m2": 0.8994, "perfect_crystal's_ballistic_conductance_per_fOhm_m2": 1.14, "percent_of_channels_reflected": 20.8, "program's_estimate_of_the_k_sum's_error_in_the_conductance_percent": 0.4}, "LAK": {"specific_resistance_fOhm_m2": 0.228, "conductance_per_fOhm_m2": 0.8993, "perfect_crystal's_ballistic_conductance_per_fOhm_m2": 1.13, "percent_of_channels_reflected": 20.5, "program's_estimate_of_the_k_sum's_error_in_the_conductance_percent": 0.4}}, "clean_boundary's_specific_resistance_fOhm_m2": {"r²SCAN": 0.065, "PBEsol": 0.0651, "LAK": 0.067}, "added_resistance_fOhm_m2": {"r²SCAN": 0.165, "PBEsol": 0.167, "LAK": 0.161}, "added_as_percent_of_the_clean": {"r²SCAN": 253, "PBEsol": 256, "LAK": 240}, "agreement": "All 3 methods with a value have it raise the resistance, by 240% to 256%.", "in_r²SCAN": {"guest's_neighbours_within_1.25_times_its_shortest_bonds_A": {"Cu": [2.56, 2.56, 2.57, 2.57, 2.59, 2.59, 2.59, 2.59, 2.63, 2.63, 2.63, 2.63]}, "widening_over_the_clean_boundary_A": 0.01, "grains'_slide_from_the_start_A": 0.0, "largest_change_in_a_distance_under_3.5_A_from_the_start_A": 0.01, "guest's_Bader_charge_e": -0.22}, "notes_on_the_results": {"doubts": ["In r²SCAN and PBEsol and LAK this cell or the clean one lacks the second, refined self-consistent run, so their difference is less sure."]}}, {"guests_per_nm2": 3.14, "guests'_spacing_along_their_rows_and_between_those_A": [5.7, 5.6], "doubts": ["Some of these results are doubtful; see the notes after them."], "results": {"r²SCAN": {"specific_resistance_fOhm_m2": 0.584, "conductance_per_fOhm_m2": 0.6818, "perfect_crystal's_ballistic_conductance_per_fOhm_m2": 1.13, "percent_of_channels_reflected": 39.8, "program's_estimate_of_the_k_sum's_error_in_the_conductance_percent": 0.4}, "PBEsol": {"specific_resistance_fOhm_m2": 0.59, "conductance_per_fOhm_m2": 0.6797, "perfect_crystal's_ballistic_conductance_per_fOhm_m2": 1.14, "percent_of_channels_reflected": 40.1, "program's_estimate_of_the_k_sum's_error_in_the_conductance_percent": 0.4}, "LAK": {"specific_resistance_fOhm_m2": 0.571, "conductance_per_fOhm_m2": 0.687, "perfect_crystal's_ballistic_conductance_per_fOhm_m2": 1.13, "percent_of_channels_reflected": 39.2, "program's_estimate_of_the_k_sum's_error_in_the_conductance_percent": 0.4}}, "clean_boundary's_specific_resistance_fOhm_m2": {"r²SCAN": 0.065, "PBEsol": 0.0651, "LAK": 0.067}, "added_resistance_fOhm_m2": {"r²SCAN": 0.519, "PBEsol": 0.525, "LAK": 0.504}, "added_as_percent_of_the_clean": {"r²SCAN": 798, "PBEsol": 807, "LAK": 751}, "agreement": "All 3 methods with a value have it raise the resistance, by 751% to 807%.", "in_r²SCAN": {"guest's_neighbours_within_1.25_times_its_shortest_bonds_A": {"Cu": [2.55, 2.55, 2.56, 2.56, 2.59, 2.59, 2.59, 2.59, 2.63, 2.63, 2.63, 2.63]}, "widening_over_the_clean_boundary_A": 0.01, "grains'_slide_from_the_start_A": 0.0, "largest_change_in_a_distance_under_3.5_A_from_the_start_A": 0.12, "guest's_Bader_charge_e": -0.23}, "notes_on_the_results": {"doubts": ["In r²SCAN and PBEsol and LAK this cell or the clean one lacks the second, refined self-consistent run, so their difference is less sure."]}}, {"guests_per_nm2": 4.72, "guests'_spacing_along_their_rows_and_between_those_A": [4.4, 4.8], "doubts": ["Some of these results are doubtful; see the notes after them."], "results": {"r²SCAN": {"specific_resistance_fOhm_m2": 0.608, "conductance_per_fOhm_m2": 0.6713, "perfect_crystal's_ballistic_conductance_per_fOhm_m2": 1.13, "percent_of_channels_reflected": 40.8, "program's_estimate_of_the_k_sum's_error_in_the_conductance_percent": 0.4}, "PBEsol": {"specific_resistance_fOhm_m2": 0.608, "conductance_per_fOhm_m2": 0.6718, "perfect_crystal's_ballistic_conductance_per_fOhm_m2": 1.14, "percent_of_channels_reflected": 40.9, "program's_estimate_of_the_k_sum's_error_in_the_conductance_percent": 0.4}, "LAK": {"specific_resistance_fOhm_m2": 0.605, "conductance_per_fOhm_m2": 0.6716, "perfect_crystal's_ballistic_conductance_per_fOhm_m2": 1.13, "percent_of_channels_reflected": 40.6, "program's_estimate_of_the_k_sum's_error_in_the_conductance_percent": 0.4}}, "clean_boundary's_specific_resistance_fOhm_m2": {"r²SCAN": 0.065, "PBEsol": 0.0651, "LAK": 0.067}, "added_resistance_fOhm_m2": {"r²SCAN": 0.543, "PBEsol": 0.543, "LAK": 0.538}, "added_as_percent_of_the_clean": {"r²SCAN": 835, "PBEsol": 835, "LAK": 803}, "agreement": "All 3 methods with a value have it raise the resistance, by 803% to 835%.", "in_r²SCAN": {"guest's_neighbours_within_1.25_times_its_shortest_bonds_A": {"Cu": [2.53, 2.53, 2.56, 2.56, 2.6, 2.6, 2.6, 2.6, 2.61, 2.61, 2.66, 2.66]}, "widening_over_the_clean_boundary_A": 0.03, "grains'_slide_from_the_start_A": 0.0, "largest_change_in_a_distance_under_3.5_A_from_the_start_A": 0.09, "guest's_Bader_charge_e": -0.22}, "notes_on_the_results": {"doubts": ["In r²SCAN and PBEsol and LAK this cell or the clean one lacks the second, refined self-consistent run, so their difference is less sure."]}}], "the_boundary": {"about": "In r²SCAN, for the clean boundary in the periodic bicrystal. A bond joins atoms within 3.05 Å. An atom is disturbed if its neighbours lie, as a root mean square, over a tenth of the shortest bond from their places in either grain.", "lattice_constants_A": [3.576, 3.576, 3.576], "energy_J_m2": 0.348, "excess_volume_A3_per_A2": 0.14, "repeat's_area_A2": 10.6, "the_boundary's_plane_is": "a mirror", "disturbed_atoms_per_nm2": 28.3, "net_bonds_missing_per_nm2": 9.4, "shortest_distances_A": {"bicrystal": {"Cu–Cu": 2.39}, "bulk": {"Cu–Cu": 2.53}}}, "structure_at_4.72_guests_per_nm2": {"guest's_place_among_the_atoms_between_counted_from_0": 17, "repeat_in_the_plane_A": [[5.0567, 0.0, 0.0], [-1.2642, 4.1928, 0.0]], "lower_crystal": {"fills_the_heights_below_A": 2.764, "vectors_A": [[-2.5284, 0.0, 0.0], [1.2642, -4.1928, 0.0], [1.2642, -1.9058, 1.0781]], "atoms_A": [["Cu", 1.906, 3.238, 6.538]]}, "atoms_between_A": [["Cu", 0.642, 0.57, 3.296], ["Cu", 3.17, 0.57, 3.297], ["Cu", 0.642, 2.858, 4.377], ["Cu", 3.17, 2.855, 4.38], ["Cu", 1.905, 0.95, 5.453], ["Cu", 4.436, 0.947, 5.45], ["Cu", 1.905, 3.233, 6.53], ["Cu", -0.621, 3.232, 6.531], ["Cu", 3.17, 1.329, 7.612], ["Cu", 0.642, 1.328, 7.617], ["Cu", 3.168, 3.608, 8.675], ["Cu", 0.643, 3.615, 8.681], ["Cu", 4.431, 1.694, 9.781], ["Cu", 1.91, 1.719, 9.789], ["Cu", -0.62, 3.961, 10.817], ["Cu", 1.902, 4.011, 10.833], ["Cu", 3.154, 2.119, 12.035], ["Ru", 0.626, 2.015, 12.035], ["Cu", 1.902, 4.011, 13.237], ["Cu", -0.62, 3.961, 13.253], ["Cu", 1.91, 1.719, 14.282], ["Cu", 4.432, 1.694, 14.289], ["Cu", 0.644, 3.615, 15.389], ["Cu", 3.168, 3.609, 15.396], ["Cu", 0.642, 1.328, 16.454], ["Cu", 3.17, 1.329, 16.458], ["Cu", -0.62, 3.232, 17.539], ["Cu", 1.905, 3.233, 17.54], ["Cu", 1.905, 0.95, 18.618], ["Cu", 4.436, 0.947, 18.621], ["Cu", 0.642, 2.858, 19.693], ["Cu", 3.17, 2.855, 19.69], ["Cu", 0.643, 0.57, 20.774], ["Cu", 3.17, 0.57, 20.773]], "upper_crystal": {"fills_the_heights_above_A": 21.306, "vectors_A": [[2.5284, 0.0, 0.0], [-1.2642, 4.1928, 0.0], [-1.2642, 1.9058, 1.0781]], "atoms_A": [["Cu", 1.906, 3.239, 17.533]]}}, "notes_on_the_results": {"doubts": ["In r²SCAN the guest hardly binds to this boundary, if at all, so it wouldn't gather there. Its site lies 0.0 Å from the plane."]}, "run_times": ["r²SCAN relaxation between two leads, in our DFT code (29 atoms): 22 s on 16 vCPUs (AMD EPYC).", "r²SCAN relaxation of a bicrystal and its third vector, in our DFT code (176 atoms): 108 s on 32 vCPUs (AMD EPYC).", "r²SCAN relaxation of a bicrystal and its third vector, in our DFT code (176 atoms): 11 s on one H200.", "r²SCAN relaxation between two leads, in our DFT code (232 atoms): 23 s on one H100.", "r²SCAN transmission in our DFT code, 3 runs (90 to 360 atoms): 53 to 379 s each on one H100.", "PBEsol transmission in our DFT code, 3 runs (90 to 360 atoms): 51 to 350 s each on one H100.", "LAK transmission in our DFT code, 3 runs (90 to 360 atoms): 70 to 504 s each on one H100.", "r²SCAN transmission in our DFT code (45 atoms): 321 s on 16 vCPUs (AMD EPYC).", "PBEsol transmission in our DFT code (45 atoms): 476 s on 16 vCPUs (Intel Xeon).", "LAK transmission in our DFT code (45 atoms): 633 s on 16 vCPUs (AMD EPYC).", "r²SCAN relaxation of a bicrystal and its third vector, in our DFT code, 4 runs (44 to 66 atoms): 45 to 90 s each on 16 vCPUs (AMD EPYC).", "r²SCAN relaxation between two leads, in our DFT code, 2 runs (58 to 87 atoms): 127 to 182 s each on 32 vCPUs (Intel Xeon)."]}